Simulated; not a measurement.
{"formula": "ThU3S4", "space_group": "Cmmm", "property": "magnetic ground state among collinear orders", "method": {"name": "r²SCAN", "program": "dft", "known_error": "On compounds of Ce, Yb and the actinides in our tests, it told rightly whether a magnet has a net moment or is an antiferromagnet in 29 of 41, and gave moments to 30 of 43 that have no magnetic order. Its competing phases and elements may have used any of our builds. Put on one zero, their energies agreed within 0.13 meV per atom in nine of ten, but about one magnetic run in fifty ended in another state."}, "notes": ["The moments are spins alone, and a site's is that within a sphere whose radius is about 0.4 of its atom's shortest bond.", "A label such as U1 counts that element's sites, in the structure's order.", "The values with spin–orbit coupling rest on a further run, with no atom moved and the spins started along c. All the others leave it out. A small change in an actinide's spin doesn't show that the coupling matters little.", "The polarisation is averaged over about 0.1 eV.", "A partly filled 5f shell has several states in r²SCAN, and a calculation can end in one that is up to 0.1 eV per atom above the lowest, with another gap and another ranking of the magnetic orders. In our tests, r²SCAN's volumes for metals with moments on uranium ran from 4% too small to 7% too large.", "The moments on uranium are the spins alone, without the orbital moment, which opposes the spin and is usually as large or larger. The real moments on uranium, and their order, may be quite different, and in many such metals they vanish.", "DFT can miss strong correlation in the 5f bands of uranium, so the real states at the Fermi level may be quite different.", "r²SCAN can give a metal moments that are too large, or that the real one lacks, and can choose the wrong order."], "caution": "Some of these results are doubtful; see the notes after them.", "structure": {"cell": {"a": 8.075, "b": 11.277, "c": 3.933}, "sites": [["Th", "2a", 0, 0, 0], ["U", "2b", 0.5, 0, 0], ["U", "4f", 0.25, 0.25, 0.5], ["S", "4h", 0.2549, 0, 0.5], ["S", "4i", 0, 0.2517, 0]], "relaxed_in": "r²SCAN", "starting_structure": "a calculated one from the Alexandria database"}, "values": {"magnetic_order": "ferrimagnetic", "kind_of_order_is_decided_in_this_method": true, "net_moment_μB_per_formula_unit": 2.7, "magnetisation_T": 0.18, "site_moments_μB": {"Th": -0.04, "U1": 2.31, "U2": [2.39, -2.39]}, "spin_polarisation_at_fermi_level_percent": 6, "with_spin_orbit": {"sizes_of_spin_moments_μB": {"U": 2.17}, "net_spin_moment_μB_per_formula_unit": 2.38}, "without_it_on_the_same_k_points": {"sizes_of_spin_moments_μB": {"U": 2.35}, "net_spin_moment_μB_per_formula_unit": 2.67}, "list_of_orders_from_another_structure_or_filling": [{"order": "spins opposed in all of the U1–U1 pairs at 3.91 Å, half of the U1–U2 pairs at 3.98 Å, none of the U2–U2 pairs at 4.06 Å and all at 5.63 Å", "energy_meV_per_magnetic_atom": -24}, {"order": "spins opposed in all of the U1–U1 pairs at 3.91 Å, half of the U1–U2 pairs at 3.98 Å, none of the U2–U2 pairs at 4.06 Å and 2/3 at 5.63 Å", "energy_meV_per_magnetic_atom": -5.2}, {"order": "spins opposed in all of the U1–U1 pairs at 3.91 Å, half of the U1–U2 pairs at 3.98 Å, all of the U2–U2 pairs at 4.06 Å and 1/3 at 5.63 Å", "energy_meV_per_magnetic_atom": -1.8}, {"order": "parallel spins", "energy_meV_per_magnetic_atom": 0}, {"order": "the ground state's order (spins opposed in none of the U1–U1 pairs at 3.91 Å, half of the U1–U2 pairs at 3.98 Å, all of the U2–U2 pairs at 4.06 Å and all at 5.63 Å)", "energy_meV_per_magnetic_atom": 14.1}]}, "ground_state": {"method": "r²SCAN", "program": "dft", "energy_above_hull_meV_per_atom": 0}, "notes_on_the_results": {"notes": ["By their coarse meshes of k-points, the list's energies can be several meV off.", "The runs in the list of orders had another structure, spin state or filling of the orbitals than the ground state, so their energies don't measure the coupling of its spins.", "Spins are parallel out to 3.93 Å, and opposed in half of the U1–U2 pairs at 3.99 Å and in all of the U2–U2 pairs at 4.04 Å. The pairs that S bridges at over 140° are U–S–U at 5.64 Å (178 to 179°), all opposed.", "This is the lowest state found from ten collinear starts. The list's distances and energies, per U, are from rougher runs with fewer k-points, on the structure to which parallel spins first relaxed. With the two compared states relaxed and with the full k-points, this state lies 12.2 meV per U below parallel spins. The order that is lowest in the list ends 11.3 meV per U above this one. The list leaves out further states, from −0.8 up.", "Parallel spins gain 49 meV per U by a distortion that changes the crystal's symmetry, to which an opposed order led, and the comparison allows for that. Much of that gain may come from another filling of the f orbitals, and not from the atoms' moves.", "A distortion to a lower symmetry strains the crystal by up to 2.0%, which is averaged out in the structure that is given."]}}